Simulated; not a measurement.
{"formula": "Sn4SbAsSe2", "space_group": "P2/m", "property": "electric field gradients and quadrupole couplings", "method": {"name": "r²SCAN+rVV10", "program": "dft", "known_error": "In our tests on 74 crystals, 83 quadrupole couplings of various elements lay typically 10% from the measured ones, and within 25% four times in five, though small ones can be far off."}, "notes": ["The gradients are for atoms at rest. Vzz is the tensor's principal value of largest size. A coupling is the size of eQVzz/h, for the isotope's tabulated quadrupole moment Q (Stone, IAEA, INDC(NDS)-0833, 2021). A site's number counts its element's sites in the structure's order.", "Spin–orbit coupling is left out, which can move the gradients at and beside Sn and Sb. In our tests it moved some heavy elements' by next to nothing, and Bi's in Bi₂Se₃ by over half."], "caution": "Some of these results are doubtful; see the notes after them.", "structure": {"cell": {"a": 7.315, "b": 4.155, "c": 7.28, "beta": 109.04}, "sites": [["Sn", "2m", 0.2412, 0, 0.7385], ["Sn", "2n", 0.2455, 0.5, 0.2576], ["Sb", "1a", 0, 0, 0], ["As", "1f", 0, 0.5, 0.5], ["Se", "1e", 0.5, 0.5, 0], ["Se", "1g", 0.5, 0, 0.5]], "relaxed_in": "r²SCAN+rVV10", "starting_structure": "a calculated one from the Alexandria database"}, "values": {"sites": {"Sn1": {"Vzz_1e21_V_per_m2": -3.59, "asymmetry": 0.46}, "Sn2": {"Vzz_1e21_V_per_m2": 3.99, "asymmetry": 0.32}, "Sb": {"Vzz_1e21_V_per_m2": -4.02, "asymmetry": 0.84, "isotope": "121Sb", "quadrupole_coupling_size_MHz": 52.8, "highest_NQR_line_MHz": 14.3}, "As": {"Vzz_1e21_V_per_m2": 3.37, "asymmetry": 0.36, "Vzz_axis": "at 52° to its shortest bond (to Sn)", "isotope": "75As", "quadrupole_coupling_size_MHz": 25.3, "highest_NQR_line_MHz": 12.9}, "Se1": {"Vzz_1e21_V_per_m2": 3.23, "asymmetry": 0.29}, "Se2": {"Vzz_1e21_V_per_m2": -1.82, "asymmetry": 0.45}}}, "ground_state": {"method": "r²SCAN+rVV10", "program": "dft", "energy_above_hull_meV_per_atom": 83, "magnetic_order": "none"}, "notes_on_the_results": {"notes": ["At As, a coarser mesh of k-points changes the gradient by 8%.", "By Löwdin's projections, As's p orbital along the axis of Vzz holds 1.20 electrons, and the two across it 1.24 each on average. These counts move charge from anions to cations, so they compare only between sites with like neighbours, and to about 0.03 electron. In our tests an imbalance of under 0.2 electron followed the gradient poorly.", "At Sn1, Sn2, Sb, Se1 and Se2, a coarser mesh of k-points may change the gradient by up to a quarter, or by 0.04 × 10²¹ V/m² where it is small.", "Where the asymmetry is near 1, Vzz's sign and axis say little."]}, "run_times": {"this_property": ["r²SCAN+rVV10 single point with electric field gradients, 2 runs (8 atoms): 26 s (972 k-points) and 34 s (1,936 k-points) on 16 vCPUs (AMD EPYC).", "r²SCAN+rVV10 single point (8 atoms, 420 k-points): 15 s on 16 vCPUs (AMD EPYC).", "Together these used 20 vCPU-minutes."]}}